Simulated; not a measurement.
{"formula": "LiTlNpBr5", "space_group": "C2/c", "property": "Mössbauer parameters", "of": {"nucleus": "237Np"}, "method": {"name": "r²SCAN", "program": "dft", "known_error": "In our tests its isomer shifts missed 6 measured ones by 6 mm/s on average, of a range of 92."}, "notes": ["The parameters are for atoms at rest. They are calculated with harder PAW data than usual. Velocities are for the γ ray of 59.54 keV. They are calculated without the U, on the structure and in the magnetic order that r²SCAN+U gave. The coupling is eQVzz, for the ground level's tabulated quadrupole moment Q of +3886 mb (Stone, IAEA, INDC(NDS)-0833, 2021).", "The isomer shift is against NpAl₂, from the density at the nucleus by a straight line that is fitted to the measured shifts of 6 sites. So few sites, of which only one is in a metal, make the known error itself unsure. The one of Np(VI) was missed by 16 mm/s when it was left out of the fit. We haven't compared this nucleus's calculated couplings with measured ones.", "Spin–orbit coupling is left out, which can move the gradients at and beside Tl and Np. In our tests it moved some heavy elements' by next to nothing, and Bi's in Bi₂Se₃ by over half.", "The gradients are those of the magnetic state, whose order, uneven filling of the orbitals or slight distortion can give a site a gradient or an asymmetry that the structure's symmetry forbids.", "The remaining notes are on the crystal's structure and ground state.", "The ground state's moments on neptunium are the spins alone, without the orbital moments that spin–orbit coupling brings. The real moments on neptunium, and their order, may be quite different, or they may vanish.", "With spin–orbit coupling a gap in r²SCAN+U is usually too narrow, so it needn't be nearer the real one than the gap without.", "r²SCAN+U can choose the wrong magnetic order, or give one to a crystal that really has none."], "caution": "The crystal's structure or ground state is in some doubt; see the notes after the results.", "values": {"sites": {"Np": {"isomer_shift_mm_per_s": 29, "quadrupole_coupling_mm_per_s": null}}}, "structure": {"cell": {"a": 9.296, "b": 12.735, "c": 10.494, "beta": 112.56}, "sites": [["Li", "4e", 0, 0.3119, 0.25], ["Tl", "4e", 0, 0.635, 0.25], ["Np", "4a", 0, 0, 0], ["Br", "4e", 0, 0.9012, 0.25], ["Br", "8f", 0.1267, 0.2001, 0.1239], ["Br", "8f", 0.1816, 0.4322, 0.4423]], "relaxed_in": "r²SCAN+U (U = 1 eV on Np)", "starting_structure": "a calculated one from the Alexandria database"}, "ground_state": {"method": "r²SCAN+U", "program": "dft", "energy_above_hull_meV_per_atom": 51, "magnetic_order": "ferromagnetic", "kind_of_order_is_decided_in_this_method": false}, "notes_on_the_results": {"notes": ["At Np the calculation gives a quadrupole coupling eQVzz of −25.02 mm/s, from Vzz = −12.8 at 36° to its shortest bond (to Br) and η = 0.86, with Vzz in 10²¹ V/m².", "No quadrupole coupling is given as a value, since the f shell may be partly filled, and this calculation can't be relied on for which of its orbitals are filled.", "No hyperfine field is given, since at Np it usually comes mostly from the 5f electrons' orbital moment, which needs spin–orbit coupling.", "The remaining notes are on the crystal's structure and ground state.", "The magnetic order is undecided, since the lowest states are too close to rank with confidence.", "The electrons with a U may settle in several states, and this is the lowest that a search found in this cell."]}, "run_times": {"this_property": ["r²SCAN single point (16 atoms, 18 k-points, spin-polarised): 2.0 min on 4 vCPUs (Intel Xeon).", "r²SCAN single point (16 atoms, 84 k-points, spin-polarised): 58 s on 16 vCPUs (Intel Xeon).", "r²SCAN single point with electric field gradients (16 atoms, 84 k-points, spin-polarised, 800 eV cutoff): 2.9 min on 16 vCPUs (Intel Xeon).", "Together these used 69 vCPU-minutes."]}}